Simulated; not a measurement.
{"formula": "ScTi2", "space_group": "Pmmn", "property": "electric field gradients and quadrupole couplings", "method": {"name": "r²SCAN", "program": "dft", "known_error": "In our tests on 74 crystals, none a known magnet or with a U, 83 quadrupole couplings lay typically 10% from the measured ones, but small ones can be far off, and in four salts with nearly degenerate d orbitals Fe's Mössbauer splittings were mostly 1.6 to 3 times too large."}, "notes": ["The gradients are for atoms at rest. Vzz is the tensor's principal value of largest size. A coupling is the size of eQVzz/h, for the isotope's tabulated quadrupole moment Q (Stone, IAEA, INDC(NDS)-0833, 2021). A site's number counts its element's sites in the structure's order.", "The gradients are those of the magnetic state, whose order, uneven filling of the orbitals or slight distortion can give a site a gradient or an asymmetry that the structure's symmetry forbids. Where it makes a site's atoms differ, the largest is given. An NQR line leaves out the hyperfine field of that order, which would split it."], "caution": "Some of these results are doubtful; see the notes after them.", "values": {"sites": {"Sc": {"Vzz_1e21_V_per_m2": 2.64, "asymmetry": 0.72, "Vzz_axis": "along a", "isotope": "45Sc", "quadrupole_coupling_size_MHz": 14.0, "highest_NQR_line_MHz": 2.84}, "Ti1": {"Vzz_1e21_V_per_m2": 0.86, "asymmetry": 0.48, "isotope": "49Ti", "quadrupole_coupling_size_MHz": 5.11, "highest_NQR_line_MHz": 1.07}, "Ti2": {"Vzz_1e21_V_per_m2": -2.75, "asymmetry": 0.85, "isotope": "49Ti", "quadrupole_coupling_size_MHz": 16.4, "highest_NQR_line_MHz": 3.25}, "Ti3": {"Vzz_1e21_V_per_m2": -1.9, "asymmetry": 0.83, "isotope": "49Ti", "quadrupole_coupling_size_MHz": 11.4, "highest_NQR_line_MHz": 2.25}}}, "structure": {"origin_choice": 2, "cell": {"a": 4.789, "b": 9.151, "c": 5.366}, "sites": [["Sc", "4e", 0.25, 0.0849, 0.0931], ["Ti", "2a", 0.25, 0.25, 0.5944], ["Ti", "2b", 0.25, 0.75, 0.1052], ["Ti", "4e", 0.25, 0.5906, 0.5724]], "relaxed_in": "r²SCAN", "starting_structure": "a calculated one from the Open Quantum Materials Database"}, "ground_state": {"method": "r²SCAN", "program": "dft", "energy_above_hull_meV_per_atom": 82, "magnetic_order": "ferrimagnetic", "kind_of_order_is_decided_in_this_method": false}, "notes_on_the_results": {"notes": ["At Ti1, Ti2 and Ti3, a coarser mesh of k-points may change the gradient by up to a quarter, or by 0.04 × 10²¹ V/m² where it is small.", "Where the asymmetry is near 1, Vzz's sign and axis say little.", "The remaining notes are on the crystal's structure and ground state.", "Another structure of this formula, one from OQMD in space group Cmcm, lies 23 meV per atom below the crystal.", "DFT often gives a metal weak moments that the real one lacks, so this one's may not be real."]}, "run_times": {"this_property": ["r²SCAN single point with electric field gradients, 2 runs (12 atoms, spin-polarised): 81 s (392 k-points) and 1.7 min (800 k-points) on 16 vCPUs (Intel Xeon)."]}}